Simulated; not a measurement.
{"film": "amorphous ZrO₂", "gas": "He", "method": "Plane-wave PAW DFT in VASP 6.6.1, at Γ, in fixed periodic cells with one neutral molecule or atom of the gas. The learned potential PET-MAD-S 1.6, with D3, proposed the sites and paths, and chose the optimiser's steps. Any structure here was then relaxed on r²SCAN+rVV10's own forces, with a cutoff of 400 eV and VASP's standard PAW datasets for most non-metals. Those settings also gave the vibrations, and leave multiple bonds such as N₂'s about 1% too long. Energies are single points at those structures, with more accurate datasets and a cutoff of 600 eV, in r²SCAN+rVV10, rev-vdW-DF2, PBE0-D3(BJ) and r²SCAN. The last lacks long-range dispersion, and any of them may prefer another site or path than the first's. Spin is assumed to be absent. Energies have no zero-point or thermal term, unless they say so.", "cells": "The film is modelled by 6 periodic cells, with no surface, which were chosen from 12 for a low energy and a wide gap. First the learned potential PET-MAD-S 1.6 quenched them from the melt at a median of about 70 K/ps, with springs to keep hot anions from pairing. r²SCAN, in an earlier build of our DFT code, then aged each by keeping whichever of over 100 local disturbances lowered it, and r²SCAN+rVV10 relaxed it to zero stress. This case tried 5 of them, with their atoms relaxed again in VASP.", "check_against_measurements": "This case has no verdict of its own. r²SCAN+rVV10's medians, with zero-point energy, were compared with measurements by marks that were set beforehand. Plain, melt-quenched amorphous SiO₂ passes, against silica glass. For He, Ne, H₂, O₂, Ar and N₂ the barriers to diffusion are off by 0.11 eV (14%) on average, and the permeabilities, at 200 to 1,000 °C, by a factor of 5. With Kr too, the permeabilities' activation energies are off by 0.16 eV (19%). Ar's barriers are too high, and O₂'s and N₂'s too low. SiO₂ of ordinary density that was built by bond switching is too open: its permeabilities are about 30 times too high, and their activation energies just miss their mark of 25%. A looser set of four barriers to diffusion, whose real films may differ from these cells, is off by 44%, and misses its mark of 35%. He's in amorphous ZrSiO₄ is within 1%, and water's is too low by under 10% in SiO₂ and by about a quarter in porous SiCOH, but H₂'s in hydrogenated carbon is six times too high. Against membranes that probably have pores or defects, with no mark, the activation energies of He and H₂ in SiC:H are six to eight times too high, and in the most methylated SiCOH, He's is about 20% too high and CO₂'s a third of the measured one. So a deposited film may pass a gas far more easily than these cells do.", "known_errors": "These are of the barrier to permeation in r²SCAN+rVV10, with percentages of the values' mean size. A case's cells scatter by 0.42 eV (37%) on average, as a standard deviation, so a median of five is itself rough. In cells of 22 films, nearly all of light elements, eight k-points or single points in a second code (our DFT code) each moved it by under 0.01 eV (under 1%) on average. Relaxing at the final settings moved it by 0.02 eV (1%), mostly through one cell that fell by a fifth. In the learned potential, eight copies of the cell with one molecule lowered it by 0.04 eV (3%) on average, and by up to 0.12 eV, in the 20 that converged. A harder search from another seed gave the same value, to 0.03 eV, in 24 of 28 cells, a lower one in two, a higher one in one, and no path in one. ", "film_alone": {"atoms_in_a_cell": {"O": 72, "Zr": 36}, "density_g_per_cm3": 5.53, "median_gap_at_Γ_eV": {"r²SCAN+rVV10": 4.04, "rev-vdW-DF2": 3.6, "PBE0-D3(BJ)": 5.9, "r²SCAN": 4.06}}, "definitions": "A cell's path is the lowest that was found on which the gas can go on without end, in any one direction, through the periodic film. A window is a narrow place between two voids, and a top is a maximum of the energy along a path. The barrier to permeation is the highest top's energy minus the free gas's, and is negative where the whole path lies below that. The barrier to diffusion is that top's energy minus the cell's lowest site's, for a gas that has come to equilibrium among the sites. The gas has to stay whole, with no new covalent bond, though it may bind to a metal's ion, and H₂O, NH₃, HF and H₂ to any cation. Nothing here includes pinholes, cracks, grain boundaries, pores wider than a cell or transport after a reaction, any of which can carry far more in a real film. The potential searched the windows, dropping any hop in which the gas reacts, and it alone shows that a path joins up. DFT converged those of its tops that could be the highest, and their rivals, and then relaxed to both sides of the highest. A ring is a loop of the film's bonds at that top. The gas is followed in straight lines from the top to the minima on both sides, and may cross the smallest ring well before or after the top, which counts only if that ring is still whole. A larger ring is also named if one was found around the gas at the top. A top's lowest vibration is taken for the one along the path, and is left out. The gas's vibrations are harmonic, with the film held. One whose force constant is negative or under 0.05 eV/Å² is listed as soft, and is raised to that wherever it's used. The film's strain energy is that of its atoms as they stand, with the gas taken away, minus the relaxed film's. Two of the film's atoms count as bonded up to 0.33 Å beyond their covalent radii's sum, but not a metal to a metal, Si or Ge, nor two cations that only share an edge. A bond is listed as broken or made only if their distance also changes by more than 0.5 Å.", "cells_with_a_value": 5, "median_barrier_to_permeation_eV": {"r²SCAN+rVV10": 1.93, "rev-vdW-DF2": 1.87, "PBE0-D3(BJ)": 2.16, "r²SCAN": 2.02}, "methods_with_dispersion_agree_on_that": {"on_the_sign": true, "spread_eV": 0.29, "as_a_percent_of_r²SCAN+rVV10's": 15}, "median_barrier_to_diffusion_eV": {"r²SCAN+rVV10": 1.74, "rev-vdW-DF2": 1.65, "PBE0-D3(BJ)": 1.98, "r²SCAN": 1.76}, "r²SCAN+rVV10's_medians_with_the_gas's_zero-point_energy_eV": {"permeation": 2.0, "diffusion": 1.74}, "rough_permeability": {"about": "By transition-state theory at each cell's highest top alone: (kT/h) × (q_top/q_gas) × exp(−E/kT) × L²/(3V) ÷ RT. E is the barrier to permeation with no zero-point energy, L the path's repeat and V the cell's volume. q_top is the partition function of the gas's vibrations there, less the lowest, and q_gas the free ideal gas's in a unit volume, both from the bottoms of their wells. Every method takes r²SCAN+rVV10's vibrations. For a dilute gas, the flux through a film is this times the difference in pressure, divided by the thickness. It leaves out other paths and tops, tunnelling, the film's own motion and any change in the film on heating. It's therefore uncertain by a power of ten at best, and by many where the barrier is high, the film is cold or the cells differ.", "median_log10_of_mol_per_m_s_Pa": {"25 °C": {"r²SCAN+rVV10": -46.7, "rev-vdW-DF2": -45.7, "PBE0-D3(BJ)": -50.8, "r²SCAN": -48.2}, "200 °C": {"r²SCAN+rVV10": -34.4, "rev-vdW-DF2": -33.7, "PBE0-D3(BJ)": -37.0, "r²SCAN": -35.3}, "400 °C": {"r²SCAN+rVV10": -28.1, "rev-vdW-DF2": -27.7, "PBE0-D3(BJ)": -30.0, "r²SCAN": -28.8}}, "r²SCAN+rVV10's_in_each_cell": {"25 °C": [-44.0, -46.7, -53.5, -52.9, -40.5], "200 °C": [-32.7, -34.4, -38.8, -38.4, -30.5], "400 °C": [-26.9, -28.1, -31.3, -31.0, -25.4]}}, "by_cell": {"cell 1": {"search": "The potential tried 72 windows and relaxed 30 hops among 33 sites, in 13,566 force calls. The path repeats after 11.4 Å. DFT was run at 6 of its 12 tops, and at 3 of rival paths.", "highest_top": {"energy_above_the_free_gas_eV": {"r²SCAN+rVV10": 1.77, "rev-vdW-DF2": 1.84, "PBE0-D3(BJ)": 1.64, "r²SCAN": 1.81}, "r²SCAN+rVV10": {"it_is": "a converged saddle", "zero-point_energy_above_the_free_gas's_eV": 0.07, "gas's_wavenumbers_per_cm": [380, 800], "nearest_contacts_Å": "He···O 2.03, He···O 2.04, He···Zr 2.22, He···O 2.24, He···O 2.37, He···Zr 2.50", "gas's_Bader_charge": -0.05, "from_its_centre_to_the_untouched_film's_nearest_atom_Å": 1.55, "film's_largest_move_Å": "O 0.55", "film's_strain_energy_eV": 0.7, "film's_bonds_changed": {"broken": {"Zr–O": 1}}, "film's_atoms_within_4_Å_of_that_centre": "O -0.31 -1.36 1.48; O 0.41 1.91 -0.60; Zr -1.18 1.70 0.82; O -1.21 -1.20 -1.45; O 1.39 -1.36 -1.37; Zr 0.03 -2.50 -0.19; Zr 1.60 0.56 -2.00; O -2.67 0.03 0.76; O -0.42 1.02 2.73; O 2.40 -0.51 1.81; Zr 0.83 -0.72 3.04; O -0.09 0.93 -3.26; O 3.35 0.59 -0.86; O 2.03 -2.82 0.55; O -2.42 -2.54 0.28; Zr -2.25 -1.70 2.11; O -2.55 2.51 -0.31; Zr -3.37 -1.04 -0.98; O -0.17 3.30 1.60; Zr -1.16 -0.79 -3.41; Zr 3.61 -1.23 0.20; Zr 0.93 3.84 -0.19"}}, "barrier_to_diffusion_eV": {"r²SCAN+rVV10": 1.44, "rev-vdW-DF2": 1.46, "PBE0-D3(BJ)": 1.29, "r²SCAN": 1.41}, "the_step_across_that_top_in_r²SCAN+rVV10": {"gas's_move_Å": 4.6, "film's_largest_move_Å": 0.2, "smallest_ring_found_that_the_gas_passes_through": "Zr₄O₄", "top_above_the_minima_on_its_two_sides,_at_the_relaxations'_settings_eV": [1.17, 1.03]}}, "cell 2": {"search": "The potential tried 74 windows and relaxed 49 hops among 24 sites, in 21,966 force calls. The path repeats after 10.8 Å. DFT was run at 3 of its 6 tops, and at 3 of rival paths.", "highest_top": {"energy_above_the_free_gas_eV": {"r²SCAN+rVV10": 1.93, "rev-vdW-DF2": 1.87, "PBE0-D3(BJ)": 2.18, "r²SCAN": 2.02}, "r²SCAN+rVV10": {"it_is": "a converged saddle", "zero-point_energy_above_the_free_gas's_eV": 0.06, "gas's_wavenumbers_per_cm": [430, 560], "nearest_contacts_Å": "He···O 2.23, He···O 2.23, He···O 2.32, He···Zr 2.43, He···Zr 2.46, He···O 2.56", "gas's_Bader_charge": -0.04, "from_its_centre_to_the_untouched_film's_nearest_atom_Å": 0.52, "film's_largest_move_Å": "O 1.71", "film's_strain_energy_eV": 1.3, "film's_bonds_changed": {"broken": {"Zr–O": 2}, "made": {"Zr–O": 3}}, "film's_atoms_within_4_Å_of_that_centre": "O 2.08 -0.38 0.71; O -1.40 1.38 -1.04; O -1.47 -1.78 -0.25; Zr -0.16 -2.09 1.23; Zr 1.26 1.16 1.77; O 0.99 2.36 0.14; Zr 0.37 2.02 -1.78; Zr -2.76 0.08 -0.10; O -2.00 -0.48 1.87; O 0.51 -0.74 2.78; O 1.77 0.64 -2.54; O -0.80 2.03 2.51; O 1.14 -3.27 0.30; O -2.76 -0.72 -2.12; O -0.57 1.03 -3.53; O 3.18 1.80 1.42; O -3.40 1.87 0.82"}}, "barrier_to_diffusion_eV": {"r²SCAN+rVV10": 1.74, "rev-vdW-DF2": 1.65, "PBE0-D3(BJ)": 1.98, "r²SCAN": 1.76}, "the_step_across_that_top_in_r²SCAN+rVV10": {"gas's_move_Å": 4.2, "film's_largest_move_Å": 0.2, "smallest_ring_found_that_the_gas_passes_through": "Zr₄O₄", "top_above_the_minima_on_its_two_sides,_at_the_relaxations'_settings_eV": [0.59, 1.59]}}, "cell 3": {"search": "The potential tried 74 windows and relaxed 44 hops among 34 sites, in 25,328 force calls. The path repeats after 10.9 Å. DFT was run at 1 of its 3 tops, and at 8 of rival paths.", "highest_top": {"energy_above_the_free_gas_eV": {"r²SCAN+rVV10": 2.3, "rev-vdW-DF2": 2.35, "PBE0-D3(BJ)": 2.23, "r²SCAN": 2.35}, "r²SCAN+rVV10": {"it_is": "a converged saddle", "zero-point_energy_above_the_free_gas's_eV": 0.1, "gas's_wavenumbers_per_cm": [670, 940], "nearest_contacts_Å": "He···O 1.93, He···O 1.93, He···O 2.05, He···O 2.12, He···Zr 2.25, He···Zr 2.52", "gas's_Bader_charge": -0.06, "from_its_centre_to_the_untouched_film's_nearest_atom_Å": 1.54, "film's_largest_move_Å": "O 0.43", "film's_strain_energy_eV": 0.64, "film's_bonds_changed": {"broken": {"Zr–O": 1}}, "film's_atoms_within_4_Å_of_that_centre": "O -0.11 -1.74 -0.82; O 0.61 1.82 0.25; O -1.98 0.46 -0.24; O 1.45 -0.80 1.33; Zr 2.19 0.14 -0.51; Zr -1.33 1.85 1.09; Zr 0.01 -2.32 1.29; Zr -2.06 -1.42 -1.25; O 1.32 0.12 -2.50; O 2.47 -1.91 -1.15; Zr 0.75 -1.94 -2.71; O -1.90 -2.87 0.55; O -1.53 -1.65 2.73; O -0.72 2.68 -2.22; Zr 0.93 3.25 -1.15; O 2.80 2.24 -0.98; O -2.22 1.25 2.73; O -2.61 0.04 -2.67; Zr -2.67 1.89 -1.93; O 3.56 0.83 1.17; Zr 2.47 0.19 2.93; O -2.34 3.07 -0.10; O 1.94 2.23 2.63; O -1.26 -1.84 -3.32"}}, "barrier_to_diffusion_eV": {"r²SCAN+rVV10": 2.12, "rev-vdW-DF2": 2.12, "PBE0-D3(BJ)": 2.05, "r²SCAN": 2.11}, "the_step_across_that_top_in_r²SCAN+rVV10": {"gas's_move_Å": 6.4, "film's_largest_move_Å": 0.2, "smallest_ring_found_that_the_gas_passes_through": "Zr₄O₄", "top_above_the_minima_on_its_two_sides,_at_the_relaxations'_settings_eV": [2.14, 1.72]}}, "cell 4": {"search": "The potential tried 74 windows and relaxed 50 hops among 31 sites, in 30,481 force calls. The path repeats after 10.8 Å. DFT was run at 2 of its 6 tops, and at 4 of rival paths.", "highest_top": {"energy_above_the_free_gas_eV": {"r²SCAN+rVV10": 2.26, "rev-vdW-DF2": 2.32, "PBE0-D3(BJ)": 2.16, "r²SCAN": 2.32}, "r²SCAN+rVV10": {"it_is": "a converged saddle", "zero-point_energy_above_the_free_gas's_eV": 0.09, "gas's_wavenumbers_per_cm": [710, 810], "nearest_contacts_Å": "He···O 1.98, He···Zr 2.03, He···O 2.08, He···O 2.10, He···Zr 2.19, He···O 2.22", "gas's_Bader_charge": -0.05, "from_its_centre_to_the_untouched_film's_nearest_atom_Å": 1.29, "film's_largest_move_Å": "O 0.84", "film's_strain_energy_eV": 0.84, "film's_bonds_changed": {"broken": {"Zr–O": 1}, "made": {"Zr–O": 1}}, "film's_atoms_within_4_Å_of_that_centre": "O 1.27 1.49 -0.28; Zr 0.86 -0.59 -1.74; O -0.21 -1.57 1.35; O -1.41 1.25 0.92; Zr -1.93 -0.82 0.64; O -0.98 -1.49 -1.32; Zr 0.08 2.64 1.00; O 2.05 0.39 2.16; O 0.46 1.25 -2.77; Zr 0.18 -0.60 3.02; O 2.86 -0.02 -1.76; O -3.34 0.15 -0.54; O 1.79 -2.40 -1.57; Zr 3.23 0.96 0.31; O -0.07 1.63 3.04; O -1.96 -0.28 2.89; Zr 1.45 2.90 -1.95; O -0.02 3.73 -0.76; O 3.64 -0.93 0.77; O 0.60 -1.07 -3.69"}}, "barrier_to_diffusion_eV": {"r²SCAN+rVV10": 2.11, "rev-vdW-DF2": 2.12, "PBE0-D3(BJ)": 2.0, "r²SCAN": 2.09}, "the_step_across_that_top_in_r²SCAN+rVV10": {"gas's_move_Å": 5.1, "film's_largest_move_Å": 0.6, "smallest_ring_found_that_the_gas_passes_through": "Zr₃O₃", "top_above_the_minima_on_its_two_sides,_at_the_relaxations'_settings_eV": [2.14, 1.2]}}, "cell 5": {"search": "The potential tried 74 windows and relaxed 23 hops among 26 sites, in 16,462 force calls. The path repeats after 11.2 Å. DFT was run at 2 of its 3 tops, and at 3 of rival paths.", "highest_top": {"energy_above_the_free_gas_eV": {"r²SCAN+rVV10": 1.55, "rev-vdW-DF2": 1.62, "PBE0-D3(BJ)": 1.54, "r²SCAN": 1.62}, "r²SCAN+rVV10": {"it_is": "a converged saddle", "zero-point_energy_above_the_free_gas's_eV": 0.08, "gas's_wavenumbers_per_cm": [360, 910], "nearest_contacts_Å": "He···O 1.90, He···O 2.04, He···Zr 2.10, He···O 2.47, He···O 2.58, He···O 2.62", "gas's_Bader_charge": -0.03, "from_its_centre_to_the_untouched_film's_nearest_atom_Å": 1.62, "film's_largest_move_Å": "O 0.42", "film's_strain_energy_eV": 0.54, "film's_bonds_changed": "none", "film's_atoms_within_4_Å_of_that_centre": "O 0.41 -1.36 -1.27; O -0.10 1.17 1.67; Zr -0.73 1.97 -0.19; O -2.14 0.64 -1.03; O 0.57 -2.12 1.35; O 1.44 2.18 -0.29; O 0.00 1.38 -2.25; Zr -1.31 -0.82 -2.27; Zr -0.03 -0.68 2.67; O -1.92 -2.13 -0.48; O -1.89 -1.33 2.24; Zr 1.77 2.02 1.89; Zr -0.02 -3.27 -0.46; O 1.84 0.27 3.01; Zr 1.82 -1.79 -2.59; Zr 2.13 1.93 -2.28; O 2.42 -2.70 -0.65; O 2.68 -0.01 -2.70; O -2.62 2.83 0.09; O 0.21 -1.07 -3.75; O -2.55 1.60 2.50; O 0.04 3.79 1.21"}}, "barrier_to_diffusion_eV": {"r²SCAN+rVV10": 1.4, "rev-vdW-DF2": 1.41, "PBE0-D3(BJ)": 1.38, "r²SCAN": 1.39}, "the_step_across_that_top_in_r²SCAN+rVV10": {"gas's_move_Å": 5.0, "film's_largest_move_Å": 0.2, "smallest_ring_found_that_the_gas_passes_through": "Zr₄O₄", "top_above_the_minima_on_its_two_sides,_at_the_relaxations'_settings_eV": [1.39, 0.91]}}}, "run_times": ["r²SCAN+rVV10 relaxation and vibrations of the free gas, in VASP (1 atoms): 45 s on 16 vCPUs (AMD EPYC).", "single points in r²SCAN+rVV10, then rev-vdW-DF2, then r²SCAN, then PBE0-D3(BJ), in VASP, 16 runs (1 to 109 atoms): 185 to 5,860 s each on 16 vCPUs (AMD EPYC, Intel Xeon).", "r²SCAN+rVV10 relaxation of the film alone, in VASP, 10 runs (108 atoms): 256 to 1,258 s each on 16 vCPUs (AMD EPYC, Intel Xeon).", "the search for sites and paths with the learned potential PET-MAD-S 1.6, 5 runs (109 atoms): 2,606 to 5,509 s each on 16 vCPUs (AMD EPYC).", "r²SCAN+rVV10 relaxation of the gas at a site, in VASP, 17 runs (109 atoms): 208 to 353 s each on 16 vCPUs (AMD EPYC, Intel Xeon).", "r²SCAN+rVV10 search for the saddle at a top, in VASP, 35 runs (109 atoms): 393 to 2,753 s each on 16 vCPUs (AMD EPYC, Intel Xeon).", "r²SCAN+rVV10 relaxations from both sides of the highest top, in VASP, 5 runs (109 atoms): 1,851 to 2,693 s each on 16 vCPUs (AMD EPYC).", "single points in r²SCAN+rVV10, in VASP, 10 runs (108 atoms): 351 to 963 s each on 16 vCPUs (AMD EPYC, Intel Xeon).", "r²SCAN+rVV10 vibrations of the gas in the held film, in VASP, 10 runs (109 atoms): 461 to 592 s each on 16 vCPUs (AMD EPYC, Intel Xeon)."]}